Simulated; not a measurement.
{"material": "amorphous Ca₅₉Zr₂₀Mg₁₆P₅", "nominal_atomic_percent": {"Ca": 59.0, "Mg": 16.0, "P": 5.0, "Zr": 20.0}, "how_its_cells_were_made": "The learned potential PET-MAD-S 1.6 cooled 6 melts of about 100 atoms (starting temperature 1700 to 2100 K) at 19 to 23 K/ps, with its pressure corrected to DFT's, to 45% of their starting temperature, and then to 300 K in a few ps. VASP, in r²SCAN at one k-point, without spin, then relaxed each glass's atoms and volume at 0 K. So fast a quench leaves more disorder than a real glass has, and the composition may really crystallise or unmix.", "caution": "Some of these results are doubtful; see the notes after them.", "cell": "Number 4 of 6. One cell's values scatter about the glass's.", "atoms_in_the_cell": {"Ca": 60, "Mg": 16, "P": 6, "Zr": 20}, "structure": {"method": "A learned potential's quench, relaxed in r²SCAN by VASP.", "cubic_cell_side_angstrom": 15.105, "positions_angstrom": {"Ca": [[7.15, 11.2, 9.19], [8.91, 1.66, 10.41], [3.97, 6.81, 4.8], [13.74, 5.37, 14.89], [4.92, 10.36, 6.31], [13.81, 0.29, 13.59], [0.27, 11.96, 13.45], [12.45, 1.91, 4.88], [0.59, 2.56, 2.14], [11.59, 11.51, 14.8], [9.08, 10.25, 11.95], [2.39, 1.4, 13.84], [15.08, 6.93, 11.12], [9.41, 13.71, 2.36], [4.21, 3.87, 1.75], [5.26, 6.22, 14.25], [10.01, 4.82, 4.99], [8.49, 4.6, 8.15], [4.89, 4.41, 8.48], [4.21, 12.4, 13.98], [8.42, 11.41, 5.65], [8.3, 2.28, 2.94], [5.37, 2.91, 12.09], [1.63, 6.04, 7.87], [6.99, 5.95, 2.71], [12.99, 6.25, 7.3], [9.57, 0.22, 14.21], [5.56, 9.29, 12.18], [7.12, 14.91, 5.12], [12.36, 8.3, 1.92], [13.55, 5.27, 3.54], [3.07, 9.22, 9.42], [11.19, 11.45, 8.3], [4.25, 0.94, 3.53], [7.42, 7.45, 5.99], [10.62, 13.55, 11.32], [11.1, 3.39, 13.08], [10.16, 5.67, 1.25], [2.03, 5.01, 13.71], [5.85, 0.35, 0.19], [0.28, 8.15, 5.01], [11.05, 8.53, 5.3], [7.94, 6.04, 11.64], [2.67, 10.51, 3.47], [2.29, 8.92, 13.48], [13.36, 14.28, 2.48], [1.59, 7.0, 1.66], [1.93, 13.93, 1.65], [11.16, 7.59, 13.31], [11.75, 5.32, 10.42], [8.76, 9.51, 2.43], [9.73, 8.13, 8.93], [14.73, 10.78, 1.9], [11.28, 13.72, 5.52], [11.74, 2.37, 1.36], [13.03, 10.3, 11.2], [7.8, 3.54, 14.66], [5.72, 12.45, 2.85], [7.67, 11.83, 14.67], [5.16, 9.03, 1.3]], "Mg": [[11.76, 3.08, 7.93], [13.53, 10.73, 5.44], [11.45, 14.95, 8.47], [11.58, 11.3, 3.26], [12.65, 1.62, 10.59], [2.68, 3.68, 5.0], [6.15, 7.69, 9.1], [2.29, 3.89, 10.65], [3.24, 13.42, 5.19], [9.42, 1.63, 6.55], [14.92, 3.64, 6.12], [14.2, 8.72, 14.23], [8.04, 8.07, 14.62], [14.49, 3.47, 12.31], [3.94, 6.42, 11.14], [14.45, 9.38, 8.2]], "P": [[13.9, 14.71, 5.49], [2.7, 11.29, 11.89], [6.57, 11.84, 12.03], [6.43, 14.61, 9.58], [3.42, 11.9, 8.29], [4.39, 14.87, 12.42]], "Zr": [[1.18, 0.71, 5.39], [5.19, 13.79, 7.48], [0.39, 12.85, 4.58], [6.86, 14.34, 12.05], [1.96, 14.03, 11.64], [8.44, 14.08, 8.09], [14.24, 13.89, 10.26], [1.97, 14.26, 8.35], [14.28, 0.88, 7.85], [1.49, 11.1, 6.71], [6.08, 3.61, 5.34], [14.54, 3.72, 9.27], [0.79, 1.28, 10.45], [4.11, 0.81, 9.87], [6.63, 1.51, 7.8], [14.37, 12.84, 7.5], [1.09, 11.65, 9.78], [4.45, 12.77, 10.48], [1.82, 2.31, 7.95], [4.09, 1.54, 6.69]]}}, "density": {"method": "The volume that VASP's r²SCAN gave after the learned potential's quench.", "known_error": "Against 31 measured amorphous metals it was 3% high on average, and its root-mean-square error in a change was 9%.", "g_per_cm3": 2.31}, "resistivity": {"method": "Calculated by the Kubo–Greenwood formula, in r²SCAN without spin, by our plane-wave PAW DFT code, at 500 eV on a shifted 3×3×3 mesh. The formula's delta function is broadened to a half-width of 0.1 eV at 1/e of its height. The conductivity is averaged over the axes. The structure is VASP's relaxed one, with no thermal motion, so the temperature enters only by the Fermi function. Spin–orbit coupling, localisation beyond the cell, and a real sample's impurities, voids and surfaces are left out.", "known_error": "It narrowly missed our bar on 93 measured amorphous metals with under 40% of Mn, Fe and Co. It was about 10% low on average, and the root-mean-square error of the logarithm was 26% (32% among films), against 53% for one constant. By a split made afterwards, the 71 that are based on transition metals give 21% against 28%, with 83% of clearly different pairs in the right order, where our bar is 85%. All ten that measure over 300 µΩ cm came out at 0.4 to 0.7 of that. Only one of the 93 held nitrogen, and none was a boride or phosphide of an early transition metal.", "at_300_k_microohm_cm": 153.0, "at_other_broadenings_microohm_cm": {"0.05 eV": 150.0, "0.2 eV": 152.0, "0.4 eV": 165.0}, "notes_on_the_results": {"cautions": ["Among the checked alloys that were calculated at 100 to 200 µΩ cm, one constant did as well as this method (22%), so a small difference from another such alloy may not be real."]}}, "density_of_states": {"method": "Our sums over the same levels, in r²SCAN without spin, by our plane-wave PAW DFT code, each broadened by exp(−x²/s²) with s = 0.15 eV, and counting both spins.", "known_error": "It wasn't checked against measurements. A measured Sommerfeld coefficient is larger than the bare one, by the electrons' coupling to vibrations and spins.", "at_the_fermi_level_per_ev_and_atom": 1.0}, "notes_on_the_results": {"caution": ["Some or all of this alloy's cells have partly unmixed, into domains about as wide as a cell. So the values can depend on the cell's size, and needn't be a uniform glass's."]}, "run_times": ["r²SCAN ground state and Kubo–Greenwood sums in our DFT code (102 atoms): 556 s on 16 vCPUs (AMD EPYC)."]}